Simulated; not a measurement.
{"formula": "KAu2PuBr8", "space_group": "P-1", "property": "magnetic ground state among collinear orders", "method": {"name": "r²SCAN+rVV10", "program": "dft", "known_error": "On compounds of Ce, Yb and the actinides in our tests, it told rightly whether a magnet has a net moment or is an antiferromagnet in 29 of 41, and gave moments to 30 of 43 that have no magnetic order."}, "notes": ["The moments are spins alone, and a site's is that within a sphere whose radius is about 0.4 of its atom's shortest bond.", "A label such as Br1 counts that element's sites, in the structure's order.", "The values with spin–orbit coupling rest on a further run, with no atom moved and the spins started along c. All the others leave it out. A small change in an actinide's spin doesn't show that the coupling matters little.", "A partly filled 5f shell has several states in r²SCAN, and a calculation can end in one that is up to 0.1 eV per atom above the lowest, with another gap and another ranking of the magnetic orders.", "The moments on plutonium are the spins alone, without the orbital moment, which opposes the spin and is usually as large or larger. The real moments on plutonium, and their order, may be quite different, or they may vanish. With five 5f electrons plutonium's real moment is about 1 μB at most, and with six it is zero, so a larger spin here doesn't mean a larger real moment.", "r²SCAN puts the filled 5f levels of plutonium too high and the empty ones too low, so the real gap may be much wider than r²SCAN's, as it was by 1.5 to 2 eV in our tests of three dioxides."], "caution": "Some of these results are doubtful; see the notes after them.", "values": {"magnetic_order": "antiferromagnetic", "kind_of_order_is_decided_in_this_method": true, "net_moment_μB_per_formula_unit": 0.0, "site_moments_μB": {"Au": [0.12, -0.12], "Pu": [4.02, -4.02], "Br1": [0.04, -0.04], "Br2": [0.09, -0.09], "Br3": [0.05, -0.05], "Br4": [0.05, -0.05]}, "with_spin_orbit": {"sizes_of_spin_moments_μB": {"Pu": 3.82}}, "without_it_on_the_same_k_points": {"sizes_of_spin_moments_μB": {"Pu": 4.02}}, "list_of_orders": [{"order": "the ground state's order (spins opposed in all of the Pu–Pu pairs at 6.96 Å, all at 7.19 Å and none at 8.95 Å)", "energy_meV_per_magnetic_atom": -9.5}, {"order": "spins opposed in none of the Pu–Pu pairs at 6.96 Å, all at 7.19 Å and all at 8.95 Å", "energy_meV_per_magnetic_atom": -7.6}, {"order": "spins opposed in all of the Pu–Pu pairs at 6.96 Å, all at 7.19 Å and all at 8.95 Å", "energy_meV_per_magnetic_atom": -0.4}, {"order": "spins opposed in none of the Pu–Pu pairs at 6.96 Å, none at 7.19 Å and all at 8.95 Å", "energy_meV_per_magnetic_atom": -0.3}, {"order": "parallel spins", "energy_meV_per_magnetic_atom": 0}]}, "structure": {"cell": {"a": 7.244, "b": 6.958, "c": 8.925, "alpha": 93.82, "beta": 103.94, "gamma": 114.65}, "sites": [["K", "1a", 0, 0, 0], ["Au", "2i", 0.4738, 0.4536, 0.7919], ["Pu", "1b", 0, 0, 0.5], ["Br", "2i", 0.2405, 0.4542, 0.5415], ["Br", "2i", 0.235, 0.5136, 0.9883], ["Br", "2i", 0.2498, 0.949, 0.7642], ["Br", "2i", 0.2541, 0.9596, 0.3335]], "relaxed_in": "r²SCAN+rVV10", "starting_structure": "a calculated one from the Alexandria database"}, "ground_state": {"method": "r²SCAN+rVV10", "program": "dft", "energy_above_hull_meV_per_atom": 105}, "notes_on_the_results": {"notes": ["By their coarse meshes of k-points, the list's energies can be several meV off.", "Spins are opposed in all of the Pu–Pu pairs at 6.96 Å and in all at 7.24 Å. The spins form alternating (1 −1 0) layers, 5.9 Å apart. With its spins parallel, the net moment is 3.97 μB per formula unit, which counts the spin outside the spheres too.", "This is the lowest state found from 14 collinear starts. The list's distances and energies, per Pu, are from rougher runs with fewer k-points, on the structure relaxed from parallel spins. With the two compared states relaxed and with the full k-points, this state lies 10.9 meV per Pu below parallel spins. The list leaves out further states, from −0.3 up."]}}